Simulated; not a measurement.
{"formula": "Nb4Rh5As5", "space_group": "I-4", "property": "spin–orbit splittings at the band edges", "method": {"name": "r²SCAN with spin–orbit coupling", "program": "dft", "known_error": "In our tests on 11 semiconductors with no atom heavier than tellurium, r²SCAN's split-off energies were typically 5% under the measured ones (in Carrier and Wei, arXiv:cond-mat/0403409), while its gaps are usually too narrow, and its spin splittings have had only one test against measurement (Sakano et al., arXiv:1205.3005)."}, "notes": ["The bands, and so the gap, were made self-consistent with spin–orbit coupling, with no atom moved.", "Coordinates of k are in the reciprocal axes of the conventional cell."], "values": {"r²SCAN_gap_without_the_coupling_eV": 0.99, "r²SCAN_gap_with_the_coupling_eV": 0.98, "valence_top_at": "near k = (0.56, 0.07, 0.47)", "conduction_bottom_at": "zone-boundary point k = (0.5, 0.5, 0)", "valence_spin_splitting_meV": 7, "valence_spin_splitting_coefficient_α_eV_Å": 0.07, "conduction_spin_splitting_meV": 0, "conduction_spin_splitting_coefficient_α_eV_Å": 0.06}, "structure": {"cell": {"a": 9.31, "c": 5.96}, "sites": [["Nb", "8g", 0.0991, 0.2008, 0.2519], ["Rh", "2a", 0, 0, 0], ["Rh", "8g", 0.1063, 0.7108, 0.4863], ["As", "2c", 0, 0.5, 0.25], ["As", "8g", 0.0935, 0.2102, 0.7534]], "relaxed_in": "r²SCAN", "starting_structure": "a calculated one from the Open Quantum Materials Database"}, "ground_state": {"method": "r²SCAN", "program": "dft", "energy_above_hull_meV_per_atom": 17, "magnetic_order": "none"}, "notes_on_the_results": {"notes": ["Without the coupling, neither edge is a threefold level that lies clear of the other bands, so no split-off energy is given.", "Spins at the valence edge: the band's two branches lie 7.1 meV apart. The edge lies 0.073 Å⁻¹ from the zone-boundary point k = (0.5, 0, 0.5), where time reversal makes them meet, and 3.0 meV higher than the band there. Near that point they part by 2αk, with a linear coefficient α of 0.07 eV Å roughly along [0 1 −2], 0.06 roughly along [1 −1 −1], and next to nothing at right angles to both. The spins mix Rashba's pattern with a radial one. Their component along any one axis makes up at most 59% of their squared length, with each direction of k weighted by its splitting squared. The points that are equivalent to it, or nearly, have other axes, and over them all the share is 43%. Rashba's pattern makes up 41% of the spins' squared length, with the same weights.", "Spins at the conduction edge: the band's two branches lie within 1 meV of each other. Near the zone-boundary point k = (0.5, 0.5, 0) they part by 2αk, with a linear coefficient α of 0.06 eV Å roughly along [0 1 0], under 0.05 along [0 0 1], and next to nothing at right angles to both. The spins mix Rashba's pattern with a radial one. Their component along any one axis makes up at most 90% of their squared length, with each direction of k weighted by its splitting squared. The points that are equivalent to it, or nearly, have other axes, and over them all the share is 45%. Rashba's pattern makes up 17% of the spins' squared length, with the same weights.", "The remaining notes are on the crystal's structure and ground state.", "At its size, the gap in r²SCAN is typically 20 to 40% too narrow, by our tests, and can be under half the real one."]}, "run_times": {"this_property": ["r²SCAN+SOC single point with band energies (14 atoms, 32 k-points, with a search for the band edges over many further k-points): 49 s on 16 vCPUs (AMD EPYC)."]}}